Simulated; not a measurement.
{"formula": "Li2BaGeSe3S", "space_group": "Cm", "property": "band gap", "method": {"name": "HSE06, without phonons or spin–orbit coupling, but for the values that name the coupling", "program": "dft", "known_error": "In our tests on 150 semiconductors to which it gave 1 to 4 eV, HSE06 missed the measured gap by 0.3 eV on average, and was up to about 1 eV too narrow in ionic ones."}, "notes": ["Coordinates of k are in the reciprocal axes of the conventional cell."], "values": {"band_gap_eV": 2.45, "gap_type": "direct", "valence_top_at": "zone-boundary point k = (1, 0, −0.5)", "conduction_bottom_at": "zone-boundary point k = (1, 0, −0.5)", "least_direct_gap_eV": 2.45, "band_gap_with_spin_orbit_eV": 2.45}, "structure": {"cell": {"a": 8.273, "b": 9.832, "c": 6.332, "beta": 130.17}, "sites": [["Li", "4b", 0, 0.2415, 0], ["Ba", "2a", 0.4876, 0, 0.4935], ["Ge", "2a", 0.9943, 0, 0.5149], ["Se", "2a", 0.6359, 0, 0.1134], ["Se", "4b", 0.1551, 0.1955, 0.5073], ["S", "2a", 0.0215, 0, 0.8876]], "relaxed_in": "r²SCAN+rVV10", "starting_structure": "a calculated one from the Open Quantum Materials Database"}, "ground_state": {"method": "r²SCAN+rVV10", "program": "dft", "energy_above_hull_meV_per_atom": 4, "band_gap_eV": 1.86, "magnetic_order": "none"}, "notes_on_the_results": {"notes": ["Spin–orbit coupling doesn't change the gap in r²SCAN on this structure, and so is taken not to change HSE06's."]}, "run_times": {"this_property": ["HSE06 single point with band energies (8 atoms, 60 k-points, bands at 3 k-points): 24 s on 16 vCPUs (Intel Xeon).", "r²SCAN single point, 2 runs (8 atoms): 11 s (60 k-points) and 23 s (192 k-points) on 4 vCPUs (Intel Xeon).", "r²SCAN single point with band energies, 2 runs (8 atoms, 60 k-points): 7 s (bands at 5 k-points) and 20 s (bands at 104 k-points) on 4 vCPUs.", "r²SCAN+SOC single point with band energies (8 atoms, 60 k-points, with a search for the band edges over many further k-points): 33 s on 16 vCPUs (Intel Xeon).", "Together these used 19 vCPU-minutes.", "Of these, the runs added for a study of the band edges with spin–orbit coupling (methods run: r²SCAN, r²SCAN+SOC) used 13 vCPU-minutes.", "A calculation may also rest on runs that weren't added for it."]}}